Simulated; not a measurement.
{"series": "Responses to fields and strains: AlN with 4 In on cation sites, in a cell of 48 formula units, as a film", "what_changes": "the strain", "about": "These values are gathered from the members' own records, and the series may have further members that aren't given here. A pair of members is compared in the methods that have both. The methods disagree on it if two put it in opposite orders, each by more than any stated margin, and it's otherwise too close to tell if one is within that margin. Signs are counted likewise. A percentage is null where the mean size is within the margin. Agreement between methods doesn't show that they're right.", "quantities": [{"quantity": "the wurtzite phase's static permittivity along c", "methods_and_checks": ["DFT, for one domain at 0 K, from structures that the learned potential PET-MAD proposed. Each functional has its own relaxations. Against measurements, the static permittivity of stress-free cells in r²SCAN+rVV10 had errors of −35 to +15% (9 values) in AlN and its alloys."], "members": [{"member": "-3%", "r²SCAN+rVV10": 8.97, "r²SCAN": 9.01, "PBEsol": 9.55, "LDA": 9.29}, {"member": "-2%", "r²SCAN+rVV10": 9.12, "r²SCAN": 9.16, "PBEsol": 9.72, "LDA": 9.45}, {"member": "-1%", "r²SCAN+rVV10": 9.28, "r²SCAN": 9.32, "PBEsol": 9.91, "LDA": 9.63}, {"member": "0%", "r²SCAN+rVV10": 9.46, "r²SCAN": 9.49, "PBEsol": 10.12, "LDA": 9.83}, {"member": "1%", "r²SCAN+rVV10": 9.66, "r²SCAN": 9.68, "PBEsol": 10.35, "LDA": 10.05}, {"member": "2%", "r²SCAN+rVV10": 9.88, "r²SCAN": 9.89, "PBEsol": 10.61, "LDA": 10.3}, {"member": "3%", "r²SCAN+rVV10": 10.12, "r²SCAN": 10.12, "PBEsol": 10.9, "LDA": 10.59}], "agreement": {"margin": 0.05, "all methods": {"on_each_member's_sign": {"agree": 7, "disagree": 0}, "on_each_pair's_order": {"agree": 21, "disagree": 0}}, "r²SCAN against r²SCAN+rVV10": {"on_each_member's_sign": {"agree": 7, "disagree": 0}, "on_each_pair's_order": {"agree": 21, "disagree": 0}, "mean_difference": 0.0257, "mean_absolute_difference_as_percent_of_the_mean_size": 0.3, "mean_absolute_difference_in_changes_between_members_as_percent_of_their_mean_size": 3.7}, "PBEsol against r²SCAN+rVV10": {"on_each_member's_sign": {"agree": 7, "disagree": 0}, "on_each_pair's_order": {"agree": 21, "disagree": 0}, "mean_difference": 0.667, "mean_absolute_difference_as_percent_of_the_mean_size": 7.0, "mean_absolute_difference_in_changes_between_members_as_percent_of_their_mean_size": 17.2}, "LDA against r²SCAN+rVV10": {"on_each_member's_sign": {"agree": 7, "disagree": 0}, "on_each_pair's_order": {"agree": 21, "disagree": 0}, "mean_difference": 0.379, "mean_absolute_difference_as_percent_of_the_mean_size": 4.0, "mean_absolute_difference_in_changes_between_members_as_percent_of_their_mean_size": 12.5}}}, {"quantity": "the wurtzite phase's e33, in C/m²", "methods_and_checks": ["DFT, for one domain at 0 K, from structures that the learned potential PET-MAD proposed. Each functional has its own relaxations. Against measurements, the constants e of stress-free cells in r²SCAN+rVV10 had errors of −13 to +24% (14 values) in AlN and its alloys."], "members": [{"member": "-3%", "r²SCAN+rVV10": 0.97, "r²SCAN": 0.93, "PBEsol": 1.01, "LDA": 1.06}, {"member": "-2%", "r²SCAN+rVV10": 1.12, "r²SCAN": 1.07, "PBEsol": 1.16, "LDA": 1.21}, {"member": "-1%", "r²SCAN+rVV10": 1.27, "r²SCAN": 1.23, "PBEsol": 1.32, "LDA": 1.37}, {"member": "0%", "r²SCAN+rVV10": 1.44, "r²SCAN": 1.4, "PBEsol": 1.49, "LDA": 1.55}, {"member": "1%", "r²SCAN+rVV10": 1.63, "r²SCAN": 1.57, "PBEsol": 1.68, "LDA": 1.74}, {"member": "2%", "r²SCAN+rVV10": 1.82, "r²SCAN": 1.77, "PBEsol": 1.89, "LDA": 1.95}, {"member": "3%", "r²SCAN+rVV10": 2.04, "r²SCAN": 1.98, "PBEsol": 2.13, "LDA": 2.19}], "agreement": {"margin": 0.015, "all methods": {"on_each_member's_sign": {"agree": 7, "disagree": 0}, "on_each_pair's_order": {"agree": 21, "disagree": 0}}, "r²SCAN against r²SCAN+rVV10": {"on_each_member's_sign": {"agree": 7, "disagree": 0}, "on_each_pair's_order": {"agree": 21, "disagree": 0}, "mean_difference": -0.0486, "mean_absolute_difference_as_percent_of_the_mean_size": 3.3, "mean_absolute_difference_in_changes_between_members_as_percent_of_their_mean_size": 2.2}, "PBEsol against r²SCAN+rVV10": {"on_each_member's_sign": {"agree": 7, "disagree": 0}, "on_each_pair's_order": {"agree": 21, "disagree": 0}, "mean_difference": 0.0557, "mean_absolute_difference_as_percent_of_the_mean_size": 3.8, "mean_absolute_difference_in_changes_between_members_as_percent_of_their_mean_size": 4.2}, "LDA against r²SCAN+rVV10": {"on_each_member's_sign": {"agree": 7, "disagree": 0}, "on_each_pair's_order": {"agree": 21, "disagree": 0}, "mean_difference": 0.111, "mean_absolute_difference_as_percent_of_the_mean_size": 7.6, "mean_absolute_difference_in_changes_between_members_as_percent_of_their_mean_size": 5.4}}}, {"quantity": "the wurtzite phase's d33 with its plane clamped, in pm/V", "methods_and_checks": ["DFT, for one domain at 0 K, from structures that the learned potential PET-MAD proposed. Each functional has its own relaxations. Against measurements, the constants d of stress-free cells in r²SCAN+rVV10 had errors of −22 to +28% (9 values) in AlN and its alloys."], "members": [{"member": "-3%", "r²SCAN+rVV10": 2.13, "r²SCAN": 2.05, "PBEsol": 2.36, "LDA": 2.37}, {"member": "-2%", "r²SCAN+rVV10": 2.61, "r²SCAN": 2.51, "PBEsol": 2.9, "LDA": 2.89}, {"member": "-1%", "r²SCAN+rVV10": 3.19, "r²SCAN": 3.08, "PBEsol": 3.54, "LDA": 3.52}, {"member": "0%", "r²SCAN+rVV10": 3.88, "r²SCAN": 3.76, "PBEsol": 4.32, "LDA": 4.27}, {"member": "1%", "r²SCAN+rVV10": 4.72, "r²SCAN": 4.57, "PBEsol": 5.29, "LDA": 5.21}, {"member": "2%", "r²SCAN+rVV10": 5.76, "r²SCAN": 5.58, "PBEsol": 6.5, "LDA": 6.39}, {"member": "3%", "r²SCAN+rVV10": 7.1, "r²SCAN": 6.86, "PBEsol": 8.09, "LDA": 7.95}], "agreement": {"margin": 0.05, "all methods": {"on_each_member's_sign": {"agree": 7, "disagree": 0}, "on_each_pair's_order": {"agree": 21, "disagree": 0}}, "r²SCAN against r²SCAN+rVV10": {"on_each_member's_sign": {"agree": 7, "disagree": 0}, "on_each_pair's_order": {"agree": 21, "disagree": 0}, "mean_difference": -0.14, "mean_absolute_difference_as_percent_of_the_mean_size": 3.3, "mean_absolute_difference_in_changes_between_members_as_percent_of_their_mean_size": 3.0}, "PBEsol against r²SCAN+rVV10": {"on_each_member's_sign": {"agree": 7, "disagree": 0}, "on_each_pair's_order": {"agree": 21, "disagree": 0}, "mean_difference": 0.516, "mean_absolute_difference_as_percent_of_the_mean_size": 12.3, "mean_absolute_difference_in_changes_between_members_as_percent_of_their_mean_size": 15.0}, "LDA against r²SCAN+rVV10": {"on_each_member's_sign": {"agree": 7, "disagree": 0}, "on_each_pair's_order": {"agree": 21, "disagree": 0}, "mean_difference": 0.459, "mean_absolute_difference_as_percent_of_the_mean_size": 10.9, "mean_absolute_difference_in_changes_between_members_as_percent_of_their_mean_size": 11.8}}}, {"quantity": "the wurtzite phase's thickness coupling kt², in %", "methods_and_checks": ["DFT, for one domain at 0 K, from structures that the learned potential PET-MAD proposed. Each functional has its own relaxations. Against measurements, the coupling of stress-free cells in r²SCAN+rVV10 had errors of −4 to +94% (7 values) in AlN and its alloys."], "members": [{"member": "-3%", "r²SCAN+rVV10": 2.5, "r²SCAN": 2.3, "PBEsol": 2.7, "LDA": 3.0}, {"member": "-2%", "r²SCAN+rVV10": 3.5, "r²SCAN": 3.2, "PBEsol": 3.7, "LDA": 4.0}, {"member": "-1%", "r²SCAN+rVV10": 4.7, "r²SCAN": 4.4, "PBEsol": 5.1, "LDA": 5.4}, {"member": "0%", "r²SCAN+rVV10": 6.3, "r²SCAN": 5.9, "PBEsol": 6.7, "LDA": 7.1}, {"member": "1%", "r²SCAN+rVV10": 8.2, "r²SCAN": 7.7, "PBEsol": 8.9, "LDA": 9.3}, {"member": "2%", "r²SCAN+rVV10": 10.7, "r²SCAN": 10.1, "PBEsol": 11.6, "LDA": 12.0}, {"member": "3%", "r²SCAN+rVV10": 13.9, "r²SCAN": 13.2, "PBEsol": 15.2, "LDA": 15.7}], "agreement": {"margin": 0.15, "all methods": {"on_each_member's_sign": {"agree": 7, "disagree": 0}, "on_each_pair's_order": {"agree": 21, "disagree": 0}}, "r²SCAN against r²SCAN+rVV10": {"on_each_member's_sign": {"agree": 7, "disagree": 0}, "on_each_pair's_order": {"agree": 21, "disagree": 0}, "mean_difference": -0.429, "mean_absolute_difference_as_percent_of_the_mean_size": 6.0, "mean_absolute_difference_in_changes_between_members_as_percent_of_their_mean_size": 4.4}, "PBEsol against r²SCAN+rVV10": {"on_each_member's_sign": {"agree": 7, "disagree": 0}, "on_each_pair's_order": {"agree": 21, "disagree": 0}, "mean_difference": 0.586, "mean_absolute_difference_as_percent_of_the_mean_size": 8.2, "mean_absolute_difference_in_changes_between_members_as_percent_of_their_mean_size": 9.6}, "LDA against r²SCAN+rVV10": {"on_each_member's_sign": {"agree": 7, "disagree": 0}, "on_each_pair's_order": {"agree": 21, "disagree": 0}, "mean_difference": 0.957, "mean_absolute_difference_as_percent_of_the_mean_size": 13.5, "mean_absolute_difference_in_changes_between_members_as_percent_of_their_mean_size": 11.3}}}, {"quantity": "the wurtzite phase's C33, in GPa", "methods_and_checks": ["DFT, for one domain at 0 K, from structures that the learned potential PET-MAD proposed. Each functional has its own relaxations. Against measurements, the stiffness of stress-free cells in r²SCAN+rVV10 had errors of −16 to +14% (19 values) in AlN and its alloys."], "members": [{"member": "-3%", "r²SCAN+rVV10": 455.0, "r²SCAN": 453.0, "PBEsol": 426.0, "LDA": 448.0}, {"member": "-2%", "r²SCAN+rVV10": 427.0, "r²SCAN": 425.0, "PBEsol": 399.0, "LDA": 419.0}, {"member": "-1%", "r²SCAN+rVV10": 400.0, "r²SCAN": 398.0, "PBEsol": 372.0, "LDA": 391.0}, {"member": "0%", "r²SCAN+rVV10": 372.0, "r²SCAN": 371.0, "PBEsol": 345.0, "LDA": 362.0}, {"member": "1%", "r²SCAN+rVV10": 345.0, "r²SCAN": 344.0, "PBEsol": 319.0, "LDA": 334.0}, {"member": "2%", "r²SCAN+rVV10": 317.0, "r²SCAN": 317.0, "PBEsol": 291.0, "LDA": 305.0}, {"member": "3%", "r²SCAN+rVV10": 288.0, "r²SCAN": 289.0, "PBEsol": 263.0, "LDA": 276.0}], "agreement": {"margin": 1.5, "all methods": {"on_each_member's_sign": {"agree": 7, "disagree": 0}, "on_each_pair's_order": {"agree": 21, "disagree": 0}}, "r²SCAN against r²SCAN+rVV10": {"on_each_member's_sign": {"agree": 7, "disagree": 0}, "on_each_pair's_order": {"agree": 21, "disagree": 0}, "mean_difference": -1.0, "mean_absolute_difference_as_percent_of_the_mean_size": 0.3, "mean_absolute_difference_in_changes_between_members_as_percent_of_their_mean_size": 1.8}, "PBEsol against r²SCAN+rVV10": {"on_each_member's_sign": {"agree": 7, "disagree": 0}, "on_each_pair's_order": {"agree": 21, "disagree": 0}, "mean_difference": -27.0, "mean_absolute_difference_as_percent_of_the_mean_size": 7.3, "mean_absolute_difference_in_changes_between_members_as_percent_of_their_mean_size": 2.3}, "LDA against r²SCAN+rVV10": {"on_each_member's_sign": {"agree": 7, "disagree": 0}, "on_each_pair's_order": {"agree": 21, "disagree": 0}, "mean_difference": -9.86, "mean_absolute_difference_as_percent_of_the_mean_size": 2.6, "mean_absolute_difference_in_changes_between_members_as_percent_of_their_mean_size": 3.2}}}]}